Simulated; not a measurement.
{"formula": "RhCu2Zn3", "space_group": "Cmmm", "property": "plasma frequency and Fermi velocity", "method": {"name": "r²SCAN", "program": "The DFT code and BoltzTraP2 26.3.1", "known_error": "In our tests on 28 metals, its plasma frequencies missed the measured ones by 13% in the median and were mostly too high, most of all in the magnets Fe and FeSn, at 1.7 and 2.6 times the measured."}, "notes": ["BoltzTraP2 interpolated the bands from 1530 irreducible k-points. The sums over the Fermi surface are at 300 K, without spin–orbit coupling. The plasma frequency is Drude's, unscreened. All electrons are taken to have one mean free path λ, which isn't calculated. Correlations that make electrons heavier are left out."], "values": {"plasma_frequency_eV": 5.74, "rms_fermi_velocity_1e5_m_per_s": 7.01, "resistivity_times_mean_free_path_1e-16_ohm_m2": 11.8, "lowest_plasma_frequency_eV": 5.26, "highest_plasma_frequency_eV": 6.44, "resistivity_times_mean_free_path_along_best_axis_1e-16_ohm_m2": 9.75, "resistivity_times_mean_free_path_along_worst_axis_1e-16_ohm_m2": 13.6}, "structure": {"cell": {"a": 3.933, "b": 11.832, "c": 6.607}, "sites": [["Rh", "4i", 0, 0.3397, 0], ["Cu", "2a", 0, 0, 0], ["Cu", "2d", 0, 0, 0.5], ["Cu", "4j", 0, 0.3357, 0.5], ["Zn", "4l", 0, 0.5, 0.2555], ["Zn", "8n", 0, 0.1685, 0.2521]], "relaxed_in": "r²SCAN", "starting_structure": "a calculated one from the Alexandria database"}, "ground_state": {"method": "r²SCAN", "program": "dft", "energy_above_hull_meV_per_atom": 47, "magnetic_order": "none"}, "notes_on_the_results": {"notes": ["The plasma frequency is 6.44 eV along c, 5.45 along b and 5.26 along a, with a root mean square of 5.74. On their own k-mesh, these sums have 0.33 states per eV and atom at the Fermi level.", "The resistivity times λ is 9.75 × 10⁻¹⁶ Ω m² along c, 12.9 along a and 13.6 along b, with a harmonic mean of 11.8."]}, "run_times": {"this_property": ["r²SCAN single point with band energies, 8 runs (12 atoms, 300 k-points): from 10 s (bands at 99 k-points) to 29 s (bands at 320 k-points) on 16 vCPUs, summing to 2.7 min.", "BoltzTraP2, band interpolation and Boltzmann transport, 4 runs (12 atoms, 8 bands): from 11 s (228 irreducible k-points) to 21 s (1,530 irreducible k-points) on 4 vCPUs (Intel Xeon), summing to 55 s.", "Together these used 47 vCPU-minutes."]}}